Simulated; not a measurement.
{"formula": "Mo2Al13", "space_group": "P-1", "property": "optical response and colour of a metal", "method": {"name": "r²SCAN", "program": "dft", "known_error": "In our tests on 21 metals, its reflectance near 633 nm missed the measured one by 4 percentage points in the median, but by 19 to 28 in copper, TiN and AuAl₂, and in an earlier test by 38 in VN."}, "notes": ["The spectrum is that of independent particles, without local fields or spin–orbit coupling. The free electrons' damping isn't calculated, but taken as 0.1 eV. The transitions between bands are smeared by 0.1 eV, and their lifetimes, which would smooth peaks and dips, are left out.", "A reflectance is a flat surface's at normal incidence, and the colour is that of its mirror reflection in daylight. They and ε are means over polarisations. The film is free-standing and has that mean ε, and the sunlight is AM1.5G. The sphere is far smaller than the wavelength, and a value for a range is a mean over photon energy.", "The lowest plasmon is taken as the first energy at which ε₁ rises through zero with an ε₂ under 2, or under 5 if that zero is sharp. The strongest peak of energy loss can lie far higher. Over 8 eV ε₁ often grazes zero, so the plasmon can be many eV wide, and another zero could have counted. Its energy hasn't been tested against measurement."], "structure": {"cell": {"a": 5.372, "b": 7.089, "c": 7.207, "alpha": 118.79, "beta": 92.42, "gamma": 94.32}, "sites": [["Mo", "2i", 0.2441, 0.8281, 0.652], ["Al", "1a", 0, 0, 0], ["Al", "2i", 0.073, 0.8771, 0.3095], ["Al", "2i", 0.0816, 0.4879, 0.6798], ["Al", "2i", 0.2502, 0.4667, 0.0263], ["Al", "2i", 0.3327, 0.3449, 0.3405], ["Al", "2i", 0.435, 0.8348, 0.0204], ["Al", "2i", 0.433, 0.1936, 0.6331]], "relaxed_in": "r²SCAN", "starting_structure": "a calculated one from the Alexandria database"}, "values": {"unscreened_plasma_energy_of_free_electrons_eV": 3.46, "least_unscreened_plasma_energy_over_polarisations_eV": 2.49, "polarisation_of_plasmon_and_onset": "in the direction in which the crystal conducts best", "lowest_plasmon_eV": 17.16, "interband_onset_eV": null, "reflectance_percent": {"450 nm": 64, "550 nm": 61, "633 nm": 58, "650 nm": 58}, "permittivity_at_633_nm": {"ε1": 15, "ε2": 35}, "interband_ε2": {"0.5 eV": 43, "0.75 eV": 38, "1 eV": 32, "1.25 eV": 34, "1.5 eV": 35, "2 eV": 35, "3 eV": 33, "5 eV": 8.4}, "colour_CIELAB": {"L*": 82, "a*": -1, "b*": -3, "C*": 3}, "sunlight_absorbed_by_an_opaque_piece_percent": 40, "daylight_through_a_10_nm_film_percent": 10, "width_of_hyperbolic_range_eV": 0.0, "absorption_of_a_small_sphere_in_water_um2_per_um3": {"400 to 700 nm": 6.6, "700 to 1350 nm": 3.0}, "mean_interband_ε2_from_800_to_2500_nm": 36}, "ground_state": {"method": "r²SCAN", "program": "dft", "energy_above_hull_meV_per_atom": 118, "magnetic_order": "none"}, "notes_on_the_results": {"notes": ["The free electrons' plasma energy is 3.46 eV (4.5 at 25° from a, 3.1 at 43° from c and 2.5 at 16° from b). The plasmon is given for light polarised in the direction in which the crystal conducts best. That polarisation's ε₁ first rises through zero at 0.99 eV, but with an ε₂ of 31 that is too damped to count as a plasmon. The lowest zero that is sharp, or has little loss, is the plasmon at 17.16 eV.", "Up to 8 eV, the mean ε₂ of the transitions between bands has a local peak of 39 at 2.3 eV. For light polarised in the direction in which the crystal conducts best, the ε₂ of the transitions between bands is already over 1 at 0.3 eV, the lowest energy that is looked at, so no onset is given. A clear window, in which it stays under 1 just above the plasmon, is looked for only where the plasmon lies under 5 eV.", "At 633 nm, depending on the polarisation, the reflectance runs from 57 to 60%, a contrast of 3 points.", "The absorption of a small sphere of it in water has no strong, clear peak between 0.5 and 5 eV, but rises to 32 μm² per μm³ by 5 eV. The sphere's plasmon needs ε₁ near −3.5 and a small ε₂.", "From 0.3 eV, the lowest energy that is looked at, to 0.99 eV, ε₁ is negative for one polarisation and positive for another, and that is the widest of several such stretches. But to count as hyperbolic it has to be larger in size than ε₂ in both, and no such range is 0.05 eV wide. Within that stretch it comes nearest at 0.48 eV, where ε is −54 + 80i at 28° from a and 25 + 37i at 19° from b."]}, "run_times": {"this_property": ["r²SCAN single point with independent-particle optics (15 atoms, 252 k-points, 126-point k-mesh for the optics, 117 bands, k·p interpolation between the k-points): 49 s on 16 vCPUs (Intel Xeon)."]}}